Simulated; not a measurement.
{"series": "Guests put into the same voids of amorphous Cu₅₀Zr₅₀, in which only the guest changes", "guest": "B", "host": "amorphous Cu₅₀Zr₅₀", "what": "One extra B atom, put in turn into each cell's roomiest void and the roomiest that lies 4.5 Å or more from that, and the lowest way that was found out of the place in which it comes to rest. That can be the site of a host atom, which it has pushed away. These are single hops, often uphill or with neighbours moving too, and not a path across the film.", "method": "Plane-wave PAW DFT in our DFT code, in neutral cells at the host's own lattice, with a Gaussian smearing of 0.1 eV and no vibrational terms. r²SCAN relaxed the atoms to about 0.025 eV/Å, and ran climbing-image elastic bands to 0.06, at the one k-point (¼, ¼, ¼) and without the program's default test that a top has only one unstable direction. Its energies are single points with a search for lower electronic states, on a shifted 2×2×2 mesh, with a smooth cutoff centred on 510 eV, and are extrapolated to no smearing. PBEsol and RPBE have the same structures, scaled to the host's volume in that functional, with no relaxation or search of their own, so a very low barrier can come out negative. They start from r²SCAN's state, or for a foreign guest from V to Ni afresh, with a moment on it.", "search": "The learned potential PET-MAD-S 1.6 let the guest fall, up to six times, to any lower state that it found within 2 Å or behind a barrier under 0.3 eV. It then pulled it in up to 16 directions until it rested in a well 2 Å or more away, and relaxed up to six of those paths. r²SCAN ran up to four of the lowest. From r²SCAN's start, another learned potential then made bands to up to 32 points around the guest, and r²SCAN ran up to three of the lowest. Where r²SCAN met a lower start, both searches proposed again from there, for up to six rounds in all. r²SCAN's lowest band from the last start that moves the guest 1.8 Å or more is given, with any that ends in a well preferred.", "definitions": "The solution energy is the cell's with the guest, less the host's and that of an atom of the guest's element. Where the host relaxed to a lower state once the guest was taken out, that state is the reference (host_settled_by_eV). The barrier is the path's top over its start, and the top over the element is the sum of those two. Any settling of the glass along the path counts in its top and end. An element's reference is its crystal, relaxed in each functional: α-rhombohedral B. A rate is (kT/h) exp(−barrier/kT), with that prefactor assumed, for a guest that is already at the start. It ignores the hop back, and so is no rate of diffusion. Neighbours lie within 0.45 Å of the sum of the two covalent radii. Charges and volumes are Bader's, and are null where the program warned of unstable basins at or beside the guest, and for Be, whose charges proved erratic. Moments are Hirshfeld's, and in a host that is otherwise no magnet a small one on the cell alone may be an artefact. atoms_near lists those within 3.6 Å of the guest, by their x, y and z from it in Å. band is at the one k-point, and gives each image's distance of the guest from its start in Å, and its energy in eV. Of the other bands, an unfinished one was usually stopped as too high, so its top is no saddle, and one to no well ends under 0.05 eV below its top. band's_warnings are the program's own codes. estimated_change_at_a_relaxed_volume_eV comes from the pressures and the bulk modulus, and isn't included in any value.", "lab_check": "This missed its check. In 16 scored cases in glasses of metals alone, the main method's mean barrier was on average 48% from the measured activation energy of diffusion (Hahn et al., 1987; Dörner and Mehrer, 1991; Sharma et al., 1994; Faupel et al., 2003; Rigoni et al., 2024), and too low in all, where our mark was 20%. So these single hops' barriers and rates shouldn't be taken for those of long-range diffusion. Changes between guests in one glass were off by a mean of 0.18 eV, or 65% of their measured size, and 8 of the 8 over 0.3 eV had the right sign. Ag's mean barrier in CuZr was 32% over a doubtful measurement that we had set aside beforehand. No solution energy was checked.", "known_errors": "Sites differ, so in nitrides and carbides a case's mean solution energy has a standard error of about 0.24 eV (34% of its typical size), and its mean barrier one of 0.23 eV (18%). In other hosts those are 0.16 eV (26%) and 0.18 eV (16%). A missed path leaves a barrier too high, and a missed site leaves a solution energy too high and usually its barrier too low. A settling of the glass that no run exposed counts as binding, and leaves a solution energy too low. The later rounds of the search lowered the first round's top by over 0.1 eV in 161 of 791 voids. In 5% of hops the motion across the top is chiefly the host's, so the barrier of the guest's own step may differ. In 15 cases, a search twice as hard from another seed moved 90 solution energies by a mean of 0.24 eV (31% of their mean size): 22 down and 14 up by over 0.1 eV, and at worst by 2.0. It moved 88 barriers by a mean of 0.29 eV (22% of their mean size): 22 down and 24 up by over 0.1 eV, and at worst by 2.5. It moved those 15 cases' mean barriers by a mean of 0.16 eV (12% of their mean size). Going from the one k-point to the mesh moved 1309 barriers of voids and vacancies by a mean of 0.05 eV (5% of their mean size), and a 3×3×3 mesh then moved 16 voids' barriers by a mean of 0.02 eV (1% of their mean size). VASP's r²SCAN, on the same structures, differed from 23 barriers by a mean of 0.005 eV (0.5% of their mean size). The test of a top's order left 13 voids' barriers unchanged, 12 of them in metallic glasses. Three more, in trial cells of nitrides, gave no comparison, as the repeat found a lower start. No larger cell was tried.", "the_host": {"cells": "3 periodic cells with no surface, chosen from four or five for a low energy and no strong Bragg peak, though so small a cell can be partly ordered or demixed. Learned potentials quenched them from the melt (NEP89, under 1 GPa, at about 1 and 6 K/ps). The learned PET-MAD-S 1.6 annealed each briefly and kept whichever of 530 or more local disturbances, swaps of unlike atoms among them, lowered it, and r²SCAN relaxed it to about zero stress. Such a glass can still settle further, and a deposited film can be more porous, less pure or crystalline.", "atoms_in_a_cell": {"Cu": 50, "Zr": 50}, "in_r²SCAN_without_spin": {"density_g_cm3": 7.39, "one_cell's_rough_bulk_modulus_GPa": 120, "states_at_the_Fermi_level_per_eV_and_atom": 0.82}}, "over_the_voids": {"solution_energy_eV": {"count": 6, "mean": {"r²SCAN": -0.73, "PBEsol": -0.71, "RPBE": -0.65}, "r²SCAN's_range": [-1.11, -0.35], "r²SCAN's_standard_error": 0.14, "methods'_agreement_beyond_0.05_eV": {"on_each_member's_sign": {"agree": 6, "disagree": 0}, "on_each_pair's_order": {"agree": 14, "disagree": 0, "too_close_to_tell": 1}}}, "barrier_eV": {"count": 6, "mean": {"r²SCAN": 0.81, "PBEsol": 0.87, "RPBE": 0.79}, "r²SCAN's_range": [0.54, 1.1], "r²SCAN's_standard_error": 0.08, "methods'_agreement_beyond_0.05_eV": {"on_each_member's_sign": {"agree": 6, "disagree": 0}, "on_each_pair's_order": {"agree": 12, "disagree": 1, "too_close_to_tell": 2}}}, "top_over_the_element_eV": {"count": 6, "mean": {"r²SCAN": 0.09, "PBEsol": 0.16, "RPBE": 0.15}, "r²SCAN's_range": [-0.41, 0.38], "r²SCAN's_standard_error": 0.12, "methods'_agreement_beyond_0.05_eV": {"on_each_member's_sign": {"agree": 5, "disagree": 0, "too_close_to_tell": 1}, "on_each_pair's_order": {"agree": 13, "disagree": 0, "too_close_to_tell": 2}}}}, "voids": [{"cell": 1, "solution_energy_eV": {"r²SCAN": -1.02, "PBEsol": -0.94, "RPBE": -0.92}, "barrier_eV": {"r²SCAN": 1.1, "PBEsol": 1.04, "RPBE": 1.01}, "top_over_the_element_eV": {"r²SCAN": 0.08, "PBEsol": 0.1, "RPBE": 0.09}, "end_over_start_eV": {"r²SCAN": 0.83, "PBEsol": 0.75, "RPBE": 0.73}, "log10_of_the_hop's_rate_per_s": {"100 °C": {"r²SCAN": -1.9, "PBEsol": -1.1, "RPBE": -0.7, "spread": 1.2}, "400 °C": {"r²SCAN": 4.9, "PBEsol": 5.4, "RPBE": 5.6, "spread": 0.7}}, "in_r²SCAN": {"start's_distance_from_the_void_Å": 0.4, "at_the_start": {"neighbours": {"Zr": {"count": 6, "shortest_Å": 2.35, "mean_Å": 2.43}}, "charge_e": null, "moment_μB": 0.0, "atoms_near": "Zr 2.32 -0.17 0.36; Zr 0.19 -1.41 -1.90; Zr 0.00 0.91 2.21; Zr -0.95 2.02 -1.01; Zr -2.42 -0.43 -0.12; Zr -0.29 -2.21 1.29; Zr 1.77 1.25 -2.46; Cu 1.66 -1.20 2.75; Cu -1.27 0.46 -3.18; Zr 1.87 2.88 0.76"}, "host_atoms_displaced_over_1_Å_at_the_start": {}, "rise_in_the_cell's_pressure_on_insertion_GPa": 0.43, "estimated_change_at_a_relaxed_volume_eV": {"solution_energy": -0.01, "barrier": 0.0}, "at_the_top": {"neighbours": {"Cu": {"count": 1, "shortest_Å": 2.06, "mean_Å": 2.06}, "Zr": {"count": 5, "shortest_Å": 2.28, "mean_Å": 2.47}}, "charge_e": -1.58, "volume_Å³": 14.9, "moment_μB": 0.0}, "moving_most_across_the_top": "the guest", "at_the_end": {"neighbours": {"Cu": {"count": 3, "shortest_Å": 2.14, "mean_Å": 2.28}, "Zr": {"count": 5, "shortest_Å": 2.32, "mean_Å": 2.49}}, "charge_e": -1.39, "volume_Å³": 12.7, "moment_μB": 0.0}, "jump_Å": 3.3, "neighbours_left_behind": 4, "other_atoms_that_moved_over_1_Å": [], "band": [[0.0, 0.0], [0.4, 0.08], [0.9, 0.06], [1.2, 0.08], [1.6, 0.42], [2.0, 0.88], [2.6], [3.0, 1.07], [3.3, 0.9]], "other_bands'_tops_eV": ["1.21", "1.28", "1.29", "1.29", "1.47"], "moved_with_spin": false, "rise_in_the_cell's_pressure_from_start_to_top_GPa": -0.02}}, {"cell": 1, "solution_energy_eV": {"r²SCAN": -0.35, "PBEsol": -0.34, "RPBE": -0.27}, "barrier_eV": {"r²SCAN": 0.69, "PBEsol": 0.73, "RPBE": 0.67}, "top_over_the_element_eV": {"r²SCAN": 0.33, "PBEsol": 0.39, "RPBE": 0.4}, "end_over_start_eV": {"r²SCAN": 0.5, "PBEsol": 0.53, "RPBE": 0.53}, "log10_of_the_hop's_rate_per_s": {"100 °C": {"r²SCAN": 3.6, "PBEsol": 3.1, "RPBE": 3.8, "spread": 0.7}, "400 °C": {"r²SCAN": 8.0, "PBEsol": 7.7, "RPBE": 8.1, "spread": 0.4}}, "in_r²SCAN": {"start's_distance_from_the_void_Å": 0.1, "at_the_start": {"neighbours": {"Cu": {"count": 4, "shortest_Å": 2.08, "mean_Å": 2.25}, "Zr": {"count": 4, "shortest_Å": 2.36, "mean_Å": 2.42}}, "charge_e": -1.25, "volume_Å³": 11.9, "moment_μB": 0.0}, "host_atoms_displaced_over_1_Å_at_the_start": {}, "rise_in_the_cell's_pressure_on_insertion_GPa": 0.41, "estimated_change_at_a_relaxed_volume_eV": {"solution_energy": -0.01, "barrier": -0.01}, "at_the_top": {"neighbours": {"Cu": {"count": 2, "shortest_Å": 1.93, "mean_Å": 2.0}, "Zr": {"count": 5, "shortest_Å": 2.39, "mean_Å": 2.53}}, "charge_e": -1.29, "volume_Å³": 13.1, "moment_μB": 0.0, "atoms_near": "Cu -1.88 0.13 0.41; Cu 0.67 -0.18 -1.96; Zr 2.35 -0.39 0.22; Zr -0.07 -0.94 2.33; Zr -0.28 -2.42 -0.66; Zr -0.31 2.16 -1.40; Zr 0.05 2.07 1.64; Zr -2.37 -0.51 -2.20; Cu 2.62 1.93 -1.34"}, "moving_most_across_the_top": "Cu, 3.7 Å from the guest", "at_the_end": {"neighbours": {"Cu": {"count": 2, "shortest_Å": 2.1, "mean_Å": 2.17}, "Zr": {"count": 5, "shortest_Å": 2.5, "mean_Å": 2.6}}, "charge_e": -1.53, "volume_Å³": 15.4, "moment_μB": 0.0}, "jump_Å": 2.6, "neighbours_left_behind": 5, "other_atoms_that_moved_over_1_Å": ["Cu 1.7"], "band": [[0.0, 0.0], [0.8, 0.45], [1.6, 0.57], [1.8, 0.62], [2.0, 0.61], [2.3, 0.48], [2.5, 0.21], [2.6, 0.44], [2.7, 0.47], [2.6, 0.5], [2.6, 0.41]], "band's_warnings": ["neb_end_point"], "other_bands'_tops_eV": ["0.98", "0.98 (unfinished)", "0.98 (unfinished)", "0.98 (unfinished)", "1.00 (unfinished)"], "moved_with_spin": false, "rise_in_the_cell's_pressure_from_start_to_top_GPa": 0.21}}, {"cell": 2, "solution_energy_eV": {"r²SCAN": -0.91, "PBEsol": -0.87, "RPBE": -0.78}, "barrier_eV": {"r²SCAN": 0.88, "PBEsol": 0.91, "RPBE": 0.81}, "top_over_the_element_eV": {"r²SCAN": -0.03, "PBEsol": 0.04, "RPBE": 0.03}, "end_over_start_eV": {"r²SCAN": 0.09, "PBEsol": 0.15, "RPBE": 0.11}, "log10_of_the_hop's_rate_per_s": {"100 °C": {"r²SCAN": 1.0, "PBEsol": 0.6, "RPBE": 1.9, "spread": 1.3}, "400 °C": {"r²SCAN": 6.5, "PBEsol": 6.3, "RPBE": 7.1, "spread": 0.8}}, "in_r²SCAN": {"start's_distance_from_the_void_Å": 0.2, "at_the_start": {"neighbours": {"Cu": {"count": 2, "shortest_Å": 2.23, "mean_Å": 2.25}, "Zr": {"count": 6, "shortest_Å": 2.45, "mean_Å": 2.58}}, "charge_e": null, "moment_μB": 0.0, "cell's_moment_μB": 1.8}, "host_atoms_displaced_over_1_Å_at_the_start": {}, "rise_in_the_cell's_pressure_on_insertion_GPa": 0.25, "estimated_change_at_a_relaxed_volume_eV": {"solution_energy": 0.0, "barrier": -0.01}, "at_the_top": {"neighbours": {"Cu": {"count": 1, "shortest_Å": 2.03, "mean_Å": 2.03}, "Zr": {"count": 5, "shortest_Å": 2.32, "mean_Å": 2.44}}, "charge_e": null, "moment_μB": 0.0, "cell's_moment_μB": 0.6}, "moving_most_across_the_top": "the guest", "at_the_end": {"neighbours": {"Cu": {"count": 2, "shortest_Å": 2.04, "mean_Å": 2.29}, "Zr": {"count": 6, "shortest_Å": 2.38, "mean_Å": 2.54}}, "charge_e": null, "moment_μB": 0.0, "cell's_moment_μB": 1.3}, "jump_Å": 3.26, "neighbours_left_behind": 5, "other_atoms_that_moved_over_1_Å": ["Cu 1.5", "Cu 1.2", "Cu 1.1"], "band": [[0.0, 0.0], [0.0, 0.09], [0.0, 0.23], [0.1, 0.15], [0.1, 0.07], [0.4, 0.24], [1.1, 0.55], [1.6, 0.8], [2.4, 0.47], [3.0, 0.14], [3.3, -0.02]], "other_bands'_tops_eV": ["1.14", "1.04 (to no well)", "1.04 (to no well)", "1.08 (unfinished)", "1.25 (unfinished)"], "moved_with_spin": false, "rise_in_the_cell's_pressure_from_start_to_top_GPa": 0.25}}, {"cell": 2, "solution_energy_eV": {"r²SCAN": -0.36, "PBEsol": -0.53, "RPBE": -0.39}, "barrier_eV": {"r²SCAN": 0.54, "PBEsol": 0.66, "RPBE": 0.58}, "top_over_the_element_eV": {"r²SCAN": 0.18, "PBEsol": 0.13, "RPBE": 0.19}, "end_over_start_eV": {"r²SCAN": 0.33, "PBEsol": 0.58, "RPBE": 0.38}, "log10_of_the_hop's_rate_per_s": {"100 °C": {"r²SCAN": 5.6, "PBEsol": 4.0, "RPBE": 5.1, "spread": 1.6}, "400 °C": {"r²SCAN": 9.1, "PBEsol": 8.2, "RPBE": 8.8, "spread": 0.9}}, "in_r²SCAN": {"start's_distance_from_the_void_Å": 0.7, "at_the_start": {"neighbours": {"Cu": {"count": 4, "shortest_Å": 2.13, "mean_Å": 2.21}, "Zr": {"count": 4, "shortest_Å": 2.38, "mean_Å": 2.48}}, "charge_e": -1.15, "volume_Å³": 11.6, "moment_μB": 0.0, "cell's_moment_μB": 1.3, "atoms_near": "Cu -1.37 1.47 -0.71; Cu 1.30 -0.29 1.73; Cu 0.62 0.74 -1.99; Cu -0.85 -1.87 1.02; Zr 1.59 -1.62 -0.73; Zr -1.29 0.64 1.92; Zr -1.56 -1.14 -1.59; Zr 1.63 2.07 0.15; Cu -3.27 -0.69 0.57; Cu 3.52 0.36 -0.42"}, "host_atoms_displaced_over_1_Å_at_the_start": {}, "rise_in_the_cell's_pressure_on_insertion_GPa": 0.14, "estimated_change_at_a_relaxed_volume_eV": {"solution_energy": 0.0, "barrier": 0.0}, "at_the_top": {"neighbours": {"Cu": {"count": 3, "shortest_Å": 2.04, "mean_Å": 2.24}, "Zr": {"count": 4, "shortest_Å": 2.39, "mean_Å": 2.49}}, "charge_e": null, "moment_μB": 0.0, "cell's_moment_μB": 2.5, "atoms_near": "Cu -0.38 -1.24 1.58; Cu 1.84 -0.30 -1.12; Zr 0.49 2.13 -0.97; Zr -0.36 -2.18 -1.02; Cu -0.56 0.06 -2.44; Zr -1.08 1.70 1.50; Zr 1.92 0.31 1.76; Cu -2.63 0.31 -1.10; Zr -3.00 -0.68 1.46; Zr 2.20 -2.69 0.68"}, "moving_most_across_the_top": "the guest", "at_the_end": {"neighbours": {"Cu": {"count": 2, "shortest_Å": 1.96, "mean_Å": 1.96}, "Zr": {"count": 4, "shortest_Å": 2.36, "mean_Å": 2.4}}, "charge_e": -1.33, "volume_Å³": 12.9, "moment_μB": 0.0, "cell's_moment_μB": 1.7}, "jump_Å": 2.8, "neighbours_left_behind": 5, "other_atoms_that_moved_over_1_Å": [], "band": [[0.0, 0.0], [0.3, 0.08], [0.7, 0.19], [1.2, 0.18], [1.2, 0.22], [1.4, 0.38], [2.0, 0.46], [2.4, 0.38], [2.5, 0.32], [2.7, 0.41], [2.8, 0.4]], "band's_warnings": ["neb_end_point"], "other_bands'_tops_eV": ["0.46", "0.68", "0.68", "0.75 (unfinished)", "1.05 (unfinished)"], "moved_with_spin": false, "rise_in_the_cell's_pressure_from_start_to_top_GPa": 0.18}}, {"cell": 3, "solution_energy_eV": {"r²SCAN": -0.6, "PBEsol": -0.58, "RPBE": -0.49}, "barrier_eV": {"r²SCAN": 0.97, "PBEsol": 1.18, "RPBE": 0.99}, "top_over_the_element_eV": {"r²SCAN": 0.38, "PBEsol": 0.6, "RPBE": 0.5}, "end_over_start_eV": {"r²SCAN": 0.53, "PBEsol": 0.74, "RPBE": 0.66}, "log10_of_the_hop's_rate_per_s": {"100 °C": {"r²SCAN": -0.2, "PBEsol": -3.0, "RPBE": -0.4, "spread": 2.8}, "400 °C": {"r²SCAN": 5.9, "PBEsol": 4.3, "RPBE": 5.8, "spread": 1.6}}, "in_r²SCAN": {"start's_distance_from_the_void_Å": 0.2, "at_the_start": {"neighbours": {"Cu": {"count": 3, "shortest_Å": 2.06, "mean_Å": 2.17}, "Zr": {"count": 5, "shortest_Å": 2.32, "mean_Å": 2.52}}, "charge_e": -1.29, "volume_Å³": 12.1, "moment_μB": 0.0, "cell's_moment_μB": 2.1, "atoms_near": "Cu -0.01 -0.12 2.06; Cu -0.56 1.79 -1.14; Cu -1.67 -0.38 -1.45; Zr 1.09 -0.56 -1.96; Zr -0.68 -2.27 0.17; Zr 1.91 1.51 0.14; Zr -2.13 0.99 0.95; Zr 2.28 -1.67 0.80; Cu -0.17 3.00 1.15"}, "host_atoms_displaced_over_1_Å_at_the_start": {}, "rise_in_the_cell's_pressure_on_insertion_GPa": 0.39, "estimated_change_at_a_relaxed_volume_eV": {"solution_energy": -0.01, "barrier": -0.02}, "at_the_top": {"neighbours": {"Cu": {"count": 3, "shortest_Å": 1.97, "mean_Å": 2.06}, "Zr": {"count": 3, "shortest_Å": 2.35, "mean_Å": 2.44}}, "charge_e": -0.96, "volume_Å³": 11.6, "moment_μB": 0.0, "cell's_moment_μB": 0.2}, "moving_most_across_the_top": "the guest", "at_the_end": {"neighbours": {"Cu": {"count": 3, "shortest_Å": 2.1, "mean_Å": 2.11}, "Zr": {"count": 5, "shortest_Å": 2.38, "mean_Å": 2.66}}, "charge_e": -1.22, "volume_Å³": 13.3, "moment_μB": 0.0, "cell's_moment_μB": 0.4}, "jump_Å": 2.38, "neighbours_left_behind": 4, "other_atoms_that_moved_over_1_Å": ["Cu 2.2", "Cu 1.7"], "band": [[0.0, 0.0], [0.0, 0.05], [0.1, -0.01], [0.3, 0.11], [0.8, 0.61], [1.5, 0.9], [2.2, 0.44], [2.4, 0.47], [2.4, 0.82], [2.3, 0.52], [2.4, 0.48]], "band's_warnings": ["neb_end_point"], "other_bands'_tops_eV": ["1.07", "1.07", "1.21", "1.20 (unfinished)", "1.39 (unfinished)"], "moved_with_spin": false, "rise_in_the_cell's_pressure_from_start_to_top_GPa": 0.42}}, {"cell": 3, "solution_energy_eV": {"r²SCAN": -1.11, "PBEsol": -1.01, "RPBE": -1.05}, "barrier_eV": {"r²SCAN": 0.7, "PBEsol": 0.71, "RPBE": 0.71}, "top_over_the_element_eV": {"r²SCAN": -0.41, "PBEsol": -0.31, "RPBE": -0.34}, "end_over_start_eV": {"r²SCAN": 0.08, "PBEsol": 0.22, "RPBE": 0.14}, "log10_of_the_hop's_rate_per_s": {"100 °C": {"r²SCAN": 3.4, "PBEsol": 3.4, "RPBE": 3.3, "spread": 0.1}, "400 °C": {"r²SCAN": 7.9, "PBEsol": 7.9, "RPBE": 7.8, "spread": 0.1}}, "in_r²SCAN": {"start's_distance_from_the_void_Å": 0.4, "at_the_start": {"neighbours": {"Zr": {"count": 6, "shortest_Å": 2.27, "mean_Å": 2.39}}, "charge_e": -2.06, "volume_Å³": 15.9, "moment_μB": 0.0, "cell's_moment_μB": 2.0, "atoms_near": "Zr 1.65 -1.53 0.30; Zr -1.79 1.48 0.24; Zr -1.57 -1.51 -0.89; Zr 1.28 1.54 1.34; Zr 0.80 1.06 -2.04; Zr -0.87 -0.87 2.19; Cu 0.82 -1.55 -2.31; Cu -1.92 1.50 -2.48; Cu 1.69 -0.68 3.02; Cu -0.45 3.23 -1.35"}, "host_atoms_displaced_over_1_Å_at_the_start": {}, "rise_in_the_cell's_pressure_on_insertion_GPa": 0.45, "estimated_change_at_a_relaxed_volume_eV": {"solution_energy": -0.01, "barrier": -0.01}, "at_the_top": {"neighbours": {"Cu": {"count": 1, "shortest_Å": 2.3, "mean_Å": 2.3}, "Zr": {"count": 5, "shortest_Å": 2.35, "mean_Å": 2.43}}, "charge_e": -1.82, "volume_Å³": 16.1, "moment_μB": 0.0, "cell's_moment_μB": 1.2, "atoms_near": "Cu 0.32 -1.58 -1.65; Zr -0.22 0.93 -2.15; Zr 0.47 -2.03 1.11; Zr 0.47 1.13 2.09; Zr 2.45 0.02 -0.40; Zr -2.30 0.86 0.64; Zr -2.29 -2.00 -0.57; Cu -1.40 2.87 -0.91; Zr 1.25 3.09 -0.30"}, "moving_most_across_the_top": "the guest", "at_the_end": {"neighbours": {"Cu": {"count": 1, "shortest_Å": 2.29, "mean_Å": 2.29}, "Zr": {"count": 6, "shortest_Å": 2.3, "mean_Å": 2.43}}, "charge_e": -1.89, "volume_Å³": 15.0, "moment_μB": 0.0}, "jump_Å": 2.01, "neighbours_left_behind": 2, "other_atoms_that_moved_over_1_Å": ["Cu 1.1"], "band": [[0.0, 0.0], [0.3, 0.28], [1.1, 0.69], [1.6, 0.63], [1.8, 0.37], [1.9, 0.14], [2.0, 0.02]], "other_bands'_tops_eV": ["0.79", "0.79", "1.51", "1.52 (unfinished)"], "moved_with_spin": false, "rise_in_the_cell's_pressure_from_start_to_top_GPa": 0.13}}], "run_times": ["a search for paths on the learned potential PET-MAD-S 1.6 (101 atoms): 2,482 s on 16 vCPUs (AMD EPYC).", "r²SCAN relaxations and elastic bands in our DFT code, for a guest in a void, 12 runs (101 atoms): 54 to 113 s each on one H100.", "searches for saddles and their ends with a learned potential, and not DFT, 6 runs (101 atoms): 39 to 119 s each on one shared H100.", "searches for lower electronic states, and single points in r²SCAN, PBEsol and RPBE, in our DFT code, 7 runs (100 to 101 atoms): 48 to 254 s each on one H100.", "r²SCAN relaxation of an element's crystal in our DFT code (12 atoms): 8 s on 8 vCPUs (AMD EPYC).", "PBEsol relaxation of an element's crystal in our DFT code (12 atoms): 7 s on 8 vCPUs (AMD EPYC).", "RPBE relaxation of an element's crystal in our DFT code (12 atoms): 7 s on 8 vCPUs (AMD EPYC).", "searches for lower electronic states, and single points in r²SCAN, PBEsol and RPBE, in our DFT code, 2 runs (100 atoms): 63 to 140 s each on one H200."]}